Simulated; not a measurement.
{"formula": "SrLaCuS3", "space_group": "Cmcm", "property": "refractive index and optical absorption", "method": {"name": "r²SCAN by independent particles, moved to HSE06's gap, without excitons, local fields, phonons or spin–orbit coupling", "program": "dft", "known_error": "In our tests on 54 crystals with direct gaps over 1.2 eV, it missed the refractive index measured below the gap by 3% on average, while Abbe numbers were about a quarter too high, and absorption near the edge was often only half the measured."}, "notes": ["r²SCAN misplaces the f levels of La, so the transitions from or to them are unreliable.", "The onsets share the error of HSE06's gap. In our tests on 80 compounds of Cu or Ag, HSE06 missed the measured gap by 0.35 eV on average, and was usually too narrow.", "Coordinates of k are in the reciprocal axes of the conventional cell.", "The remaining notes are on the crystal's structure and ground state.", "r²SCAN puts Cu's and Ag's filled d levels too high, so such a compound's gap is typically 0.6 to 1.1 eV too narrow, and can close."], "caution": "The crystal's structure or ground state is in some doubt; see the notes after the results.", "values": {"refractive_index_at_long_wavelengths": 2.39, "electronic_permittivity": 5.72, "refractive_index_at_589_nm": 2.54, "refractive_index_at_589_nm_by_polarisation": {"along a": 2.57, "along b": 2.47, "along c": 2.57}, "birefringence_at_long_wavelengths": 0.096, "birefringence_at_589_nm": 0.105, "abbe_number": null, "onset_of_direct_absorption_at_1_per_μm_eV": 2.81, "onset_above_band_gap_eV": 0.49, "onset_of_direct_absorption_at_10_per_μm_eV": 3.85, "direct_absorption_at_589_nm_per_μm": 0, "efficiency_of_an_ideal_solar_cell_0.5_μm_thick_by_direct_absorption_percent": 5.7}, "structure": {"cell": {"a": 4.055, "b": 12.969, "c": 10.869}, "sites": [["Sr", "4c", 0, 0.2509, 0.25], ["La", "4a", 0, 0, 0], ["Cu", "4c", 0, 0.5278, 0.25], ["S", "4c", 0, 0.9242, 0.25], ["S", "8f", 0, 0.3598, 0.5833]], "relaxed_in": "r²SCAN", "starting_structure": "a calculated one from the Open Quantum Materials Database"}, "ground_state": {"method": "r²SCAN", "program": "dft", "energy_above_hull_meV_per_atom": 33, "magnetic_order": "none"}, "notes_on_the_results": {"notes": ["Every transition is moved up by 0.73 eV, which makes the least direct gap 2.56 eV, as in HSE06. The band gap in HSE06 is 2.32 eV, and without phonons nothing is absorbed between the two.", "The transition across r²SCAN's least direct gap, at the zone-boundary point k = (0, 1, 0), is weak: its Kane energy 2|p|²/m is 0.03 eV, as a mean over polarisations (0.08 along a, 0.00 along b and 0.00 along c). The first transition at that point whose mean Kane energy is 1 eV or more lies 1.18 eV higher.", "Some polarisation reaches 1 per μm at 2.78 eV, and at 3.02 eV all of them do, a spread of 0.24 eV. By axis, it is first reached at 3.02 eV along a, 2.78 eV along b and 2.99 eV along c.", "Up to 10 eV, the mean ε₂, smoothed by 0.1 eV, has peaks of 8.0 at 4.3 eV, 7.7 at 7.0 eV and 7.5 at 8.3 eV.", "The mean index rises by 0.1373 from 656 to 486 nm, for an Abbe number of 11.2, which doesn't count, since the crystal absorbs at or near those wavelengths.", "Sunlight (AM1.5G) offers 8.6 mA/cm² above the band gap of 2.32 eV, of which a film 500 nm thick on a mirror, with no reflection at its front, absorbs 3.1 by direct transitions. With only the radiative loss of a perfect absorber with that gap, a film's efficiency would be 5.7%.", "The remaining notes are on the crystal's structure and ground state.", "The crystal lies 33 meV per atom above another structure of this formula, one from the Materials Project in space group Pnma."]}, "run_times": {"this_property": ["HSE06 single point with band energies (12 atoms, 48 k-points, bands at 1 k-point): 19 s on 16 vCPUs (AMD EPYC).", "r²SCAN single point with independent-particle optics (12 atoms, 80 k-points, 40-point k-mesh for the optics, 145 bands, k·p interpolation between the k-points): 81 s on 4 vCPUs (AMD EPYC).", "r²SCAN single point with independent-particle optics (12 atoms, 80 k-points, 1 k-point for the optics, 55 empty bands): 18 s on 4 vCPUs (AMD EPYC).", "Together these used 12 vCPU-minutes."]}}